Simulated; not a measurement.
{"formula": "Mn2TiV3(PO4)6", "space_group": "R3", "property": "relaxed structure and formation energy", "method": {"name": "r²SCAN", "program": "dft", "known_error": "On oxides and halides in our tests, it missed measured formation enthalpies by 0.07 eV per atom and volumes by 1% on average. Its competing phases and elements may have used any of our builds. Put on one zero, their energies agreed within 0.13 meV per atom in nine of ten, but about one magnetic run in fifty ended in another state."}, "notes": ["A learned potential took the relaxation's first steps, and DFT finished it. No distortion of lower symmetry was looked for, except any that an order of spins or orbitals brings, so the crystal may be unstable against one.", "The hull is built from a list of measured and predicted phases of these elements, in the same method. Most of those were relaxed by a learned potential and then loosely by DFT, which in a few left the potential's cell as it was.", "In our tests the cohesive energies of 22 transition metals missed by 0.4 eV per atom on average, and a compound carries its elements' errors in proportion.", "The states at the Fermi level are averaged over about 0.1 eV.", "A label such as Mn1 counts that element's sites, in the structure's order.", "Our list of phases has no other structure of this formula, so none was compared.", "The relaxed crystal is itself among the listed phases, one from the Materials Project.", "Without a U, r²SCAN can turn an insulating oxide or halide with moments into a metal.", "r²SCAN can give a metal moments that are too large, or that the real one lacks, and can choose the wrong order."], "caution": "Some of these results are doubtful; see the notes after them.", "structure": {"cell": {"a": 8.553, "c": 20.789}, "sites": [["Mn", "3a", 0, 0, -0.0008], ["Mn", "3a", 0, 0, 0.4982], ["Ti", "3a", 0, 0, 0.6443], ["V", "3a", 0, 0, 0.1418], ["V", "3a", 0, 0, 0.3562], ["V", "3a", 0, 0, 0.8584], ["P", "9b", 0.0013, 0.7104, 0.2493], ["P", "9b", 0.0414, 0.3748, 0.4175], ["O", "9b", -0.0034, 0.1862, 0.6903], ["O", "9b", 0.0029, 0.8087, 0.1882], ["O", "9b", 0.022, 0.8342, 0.9219], ["O", "9b", 0.0179, 0.1842, 0.4208], ["O", "9b", 0.1394, 0.661, 0.9767], ["O", "9b", 0.14, 0.4726, 0.4778], ["O", "9b", 0.17, 0.4793, 0.7437], ["O", "9b", 0.1691, 0.686, 0.245]], "relaxed_in": "r²SCAN", "before_relaxation": {"source": "a calculated one from the Materials Project", "space_group": "R3", "cell": {"a": 8.645, "c": 21.262}, "sites": [["Mn", "3a", 0, 0, 0], ["Mn", "3a", 0, 0, 0.4995], ["Ti", "3a", 0, 0, 0.6457], ["V", "3a", 0, 0, 0.144], ["V", "3a", 0, 0, 0.3551], ["V", "3a", 0, 0, 0.8567], ["P", "9b", 0.0004, 0.7081, 0.2499], ["P", "9b", 0.0413, 0.3744, 0.4172], ["O", "9b", 0.002, 0.189, 0.6909], ["O", "9b", 0.0053, 0.8082, 0.1899], ["O", "9b", 0.0185, 0.8342, 0.9206], ["O", "9b", 0.0214, 0.1856, 0.4201], ["O", "9b", 0.1415, 0.6707, 0.9767], ["O", "9b", 0.1422, 0.4712, 0.4767], ["O", "9b", 0.1688, 0.4794, 0.745], ["O", "9b", 0.1698, 0.6872, 0.247]]}}, "values": {"formation_energy_eV_per_atom": -2.534, "energy_above_hull_meV_per_atom": 3, "cohesive_energy_eV_per_atom": 5.69, "band_gap_eV": 0.0, "states_at_fermi_level_per_eV_per_atom": 0.2, "unenhanced_sommerfeld_coefficient_mJ_per_K2_per_mol_of_atoms": 0.47, "density_g_per_cm3": 3.33, "volume_Å3_per_atom": 12.2, "magnetic_order": "ferrimagnetic", "kind_of_order_is_decided_in_this_method": false, "net_moment_μB_per_formula_unit": 5.0, "dimensions_of_bonding": 3, "is_polar": true, "nearest_neighbours_Å": {"P–O": 1.51, "Ti–O": 1.87, "V–O": 1.9, "Mn–O": 2.2}, "neighbours": {"Mn1 and Mn2": "6 O at 2.20 to 2.24 Å", "Ti": "6 O (3 at 1.87 and 3 at 2.03 Å) [TiO₆ octahedron, angles 79 to 96°]", "V1, V2 and V3": "6 O at 1.90 to 2.02 Å [VO₆ octahedron, angles 81 to 97°]", "P1 and P2": "4 O at 1.51 to 1.55 Å", "O1": "1 P at 1.54 Å and 1 Ti at 1.87 Å (P–O–Ti 156°)", "O2, O5 and O6": "1 P at 1.51 to 1.52 Å and 1 V at 1.90 to 1.93 Å (P–O–V 154°)", "O3, O4 and O7": "1 P at 1.54 Å, 1 V at 2.01 to 2.02 Å and 1 Mn at 2.20 to 2.21 Å", "O8": "1 P at 1.55 Å, 1 Ti at 2.03 Å and 1 Mn at 2.24 Å"}, "shortest_distances_of_other_pairs_Å": {"Mn–V": 2.93, "Mn–Ti": 3.04}, "lowest_mixture_of_other_formulas": [{"formula": "VPO4", "space_group": "Cmcm", "share_of_atoms": 0.333, "formation_energy_eV_per_atom": -2.548, "structure_is_from": "the Materials Project"}, {"formula": "Mn(VO)2(PO4)2", "space_group": "P2_1/c", "share_of_atoms": 0.208, "formation_energy_eV_per_atom": -2.489, "structure_is_by_analogy": true}, {"formula": "Mn2P2O7", "space_group": "C2/m", "share_of_atoms": 0.204, "formation_energy_eV_per_atom": -2.341}, {"formula": "MnTi4(PO4)6", "space_group": "R-3", "share_of_atoms": 0.162, "formation_energy_eV_per_atom": -2.734, "structure_is_from": "the Materials Project"}, {"formula": "TiP2O7", "space_group": "P2_1/c", "share_of_atoms": 0.093, "formation_energy_eV_per_atom": -2.691, "structure_is_by_analogy": true}], "energy_above_that_mixture_meV_per_atom": 3}, "notes_on_the_results": {"notes": ["In r²SCAN+U the crystal comes out antiferromagnetic instead.", "Through its 6 O, Mn1 shares faces with 2 V, and corners with 6 P. Through its 6 O, Mn2 shares faces with 1 Ti and 1 V, and corners with 6 P. Through its 6 O, Ti shares a face with 1 Mn, and corners with 6 P. Through its 6 O, each V shares a face with 1 Mn, and corners with 6 P. Through its 4 O, each P shares corners with 2 Mn, 1 Ti and 3 V.", "The formation energy is relative to antiferromagnetic δ-Mn (lower in r²SCAN than its usual form), ω-Ti (lower in r²SCAN than its usual form), bcc V, black P (measured enthalpies usually start from red P or else from white P, which lies higher) and O₂ molecules.", "The magnetic order is undecided, since the lowest states are too close to rank with confidence.", "A distortion to a lower symmetry strains the crystal by up to 0.3% and shifts atoms by up to 0.03 Å, which is averaged out in the structure that is given. Before that averaging, V3 has 6 O at 1.91 to 2.04 Å; Mn1 has 6 O at 2.19 to 2.23 Å; Mn2 has 6 O at 2.19 to 2.24 Å.", "Any gap is under 0.05 eV. Its Fermi level lies about 0.8 eV above a gap of about 0.3 eV, with 5 electrons between them for every 36 atoms, and about 0.1 eV below a gap of about 0.3 eV, with 1 hole between them for every 36 atoms."]}, "run_times": {"relaxation_and_ground_state": ["The learned potential PET-OMat, first guess at the structure, which DFT may not use (36 atoms): 14 s on 4 vCPUs (Intel Xeon).", "r²SCAN single point, 29 runs (spin-polarised): from 41 s (36 atoms, 50 k-points, light settings) to 5.1 min (36 atoms, 6×6×6 k-mesh) on 16 vCPUs, summing to 39 min.", "r²SCAN relaxation (36 atoms, 98 k-points, spin-polarised, 10 steps): 9.7 min on 16 vCPUs (Intel Xeon).", "r²SCAN single point, 29 runs (spin-polarised): from 65 s (36 atoms, 50 k-points, light settings) to 15 min (72 atoms, 108 k-points) on 16 vCPUs (Intel Xeon), summing to 2.4 h.", "r²SCAN relaxation, 5 runs (spin-polarised): from 8.4 min (36 atoms, 6×6×6 k-mesh, 2 steps) to 25 min (72 atoms, 60 k-points, 10 steps) on 16 vCPUs (Intel Xeon), summing to 68 min.", "r²SCAN single point with band energies, 2 runs (36 atoms, 6×6×6 k-mesh, spin-polarised): 7.2 min (bands at 22 k-points) and 11 min (bands at 262 k-points) on 16 vCPUs (Intel Xeon).", "Together these used 75 vCPU-hours."]}}